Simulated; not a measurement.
{"formula": "MgIn2O4", "space_group": "Fd-3m", "property": "surface energy and band edges", "of": {"face": "(1 1 0)", "termination": "half a plane of InO2, with MgInO2 at 1.58 Å beneath it as cut"}, "method": {"name": "r²SCAN on a slab, with HSE06 for the band edges that are marked so", "program": "dft", "known_error": "In our tests on ten faces, ionisation energies were on average 0.4 eV off in HSE06 and 0.8 in r²SCAN, and up to 1.1 and 1.7 too low (MgO), and seven faces' affinities 0.3 and 0.4 eV off on average, and up to 0.9 and 1.2; the surface energy is untested."}, "notes": ["The band edges are the crystal's own, and leave out the face's states in the gap.", "The cut leaves half of one plane on each side, and a face that ends in a whole plane can have very different values.", "The cut breaks 14.1 In–O (2.18 Å) and 3.5 Mg–O (2.03 Å) bonds per nm², for the two new faces together.", "The slab is bare and stoichiometric. A learned potential (PET-OMat) chose its cut and starting positions, from which r²SCAN relaxed it, with its middle held. A reconstruction may have been missed.", "The remaining notes are on the crystal's structure and ground state.", "The gap in r²SCAN is typically 20 to 30% too narrow, by our tests."], "caution": "The crystal's structure or ground state is in some doubt; see the notes after the results.", "structure": {"origin_choice": 2, "cell": {"a": 8.944}, "sites": [["Mg", "8a", 0.125, 0.125, 0.125], ["In", "16d", 0.5, 0.5, 0.5], ["O", "32e", 0.2561, 0.2561, 0.2561]], "relaxed_in": "r²SCAN", "starting_structure": "a calculated one from the Alexandria database", "slab": {"atoms": 84, "thickness_A": 19.0, "surface_cell": {"a": 6.32, "b": 8.94, "gamma": 90.0}}}, "values": {"surface_energy_J_per_m2": 1.6, "ionisation_energy_eV": 6.97, "electron_affinity_eV": 4.37, "ionisation_energy_hse06_eV": 7.64, "electron_affinity_hse06_eV": 4.1, "gap_at_face_eV": 1.86, "filled_surface_states_above_valence_top_eV": 0.74, "tensile_surface_stress_averaged_over_directions_N_per_m": -0.4, "outer_atoms_move_out_from_slab_middle_A": {"O": -0.05, "In": -0.13}}, "ground_state": {"method": "r²SCAN", "program": "dft", "energy_above_hull_meV_per_atom": 39, "magnetic_order": "none"}, "notes_on_the_results": {"notes": ["The remaining notes are on the crystal's structure and ground state.", "Another structure of this formula, one from the Materials Project in space group Imma, lies 6 meV per atom below the crystal."]}, "run_times": {"this_property": ["The learned potential PET-OMat, first guess at the structure, which DFT may not use (14 atoms): 7 s on 4 vCPUs (Intel Xeon).", "The learned potential PET-OMat, screening and relaxations of candidate slabs, 3 runs (at most 128 atoms): from 58 s (1 face) to 5.5 min (8 faces) on 16 vCPUs (AMD EPYC), summing to 9.0 min.", "r²SCAN relaxation in a fixed cell, 7 runs (cell with vacuum): from 25 s (56 atoms, 6 k-points, 5 steps) to 8.8 min (168 atoms, 12 k-points, 5 steps) on 16 vCPUs (Intel Xeon), summing to 20 min.", "r²SCAN single point, 13 runs: from 20 s (56 atoms, 12 k-points, cell with vacuum) to 9.4 min (168 atoms, 25 k-points, cell with vacuum) on 16 vCPUs, summing to 36 min.", "r²SCAN single point, 5 runs: from 15 s (14 atoms, 96 k-points) to 2.5 min (14 atoms, 1,125 k-points) on 4 vCPUs (Intel Xeon), summing to 4.3 min.", "r²SCAN single point with band energies, 3 runs (cell with vacuum): from 91 s (84 atoms, 12 k-points, bands at 16 k-points) to 15 min (168 atoms, 25 k-points, bands at 14 k-points) on 16 vCPUs (Intel Xeon), summing to 20 min.", "r²SCAN single point with band energies (14 atoms, 4×4×4 k-mesh, bands at 1 k-point): 7 s on 4 vCPUs (Intel Xeon).", "HSE06 single point (14 atoms, 4×4×4 k-mesh): 12 s on 16 vCPUs (AMD EPYC).", "HSE06 single point, 3 runs (4 k-points, cell with vacuum): from 53 s (56 atoms) to 12 min (112 atoms) on 16 vCPUs (Intel Xeon), summing to 16 min.", "Together these used 27 vCPU-hours.", "These runs were for 5 cuts of its faces together."]}}